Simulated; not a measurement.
{"formula": "Sr4CoRe2O12", "space_group": "R-3m", "property": "infrared spectrum", "method": {"name": "r²SCAN+U (U = 2.3 eV on Co), from the harmonic vibrations at Γ and the Born charges, with those charges from Berry phases, and with the electronic permittivity in HSE06", "program": "dft", "known_error": "In our tests of r²SCAN on 200 measured infrared and Raman lines of 41 crystals, half of the frequencies were within 1.6% and nine in ten within 7%, soft ones worst, but no intensity was compared with a measurement; none of those tests was on a magnet."}, "notes": ["In our tests HSE06's electronic permittivity was 5% below the measured one in MnO, and 7 to 25% below PBEsol+U's in four oxides.", "By symmetry, the optical modes are 7A1g + 9Eg, seen in Raman spectra alone; 7A2u + 9Eu, seen in infrared spectra alone; and 2A1u + 2A2g, seen in neither.", "Only a few kinds of bond are examined in naming a mode's motion, so it may also stretch others.", "The magnetic order has less symmetry than the atoms, and the modes are averaged over its domains, so any splitting that it causes is left out.", "The lines are at their harmonic, transverse frequencies, and a negative one is imaginary. Stability away from Γ wasn't calculated. Intensities are areas, averaged over directions and for a mole of the formula as it's written. A relative one has the largest as 100, and is null where symmetry forbids the line. Brackets give the direction of the field that is absorbed. Only the main shares of the kinetic energy are given.", "The values leave out spin–orbit coupling.", "The remaining notes are on the crystal's structure and ground state.", "In our tests on oxides, the gap in r²SCAN with a U missed measured ones by 0.5 eV on average, and was about as often too wide as too narrow.", "r²SCAN+U can choose the wrong magnetic order, or give one to a crystal that really has none."], "caution": "Some of these results are doubtful; see the notes after them.", "values": {"infrared_active_lines": 16, "strongest_line_cm-1": null, "as_calculated_for_the_unstable_structure": {"strongest_line_cm-1": 308, "its_intensity_km_per_mol": 3985, "total_intensity_km_per_mol": 18671, "highest_polar_longitudinal_frequency_cm-1": 863, "lines": [{"frequency_cm-1": -106, "symmetry": "A2g", "relative_intensity": null, "raman_active": false, "kinetic_energy": "O 100%", "motion": "turns ReO₆ groups"}, {"frequency_cm-1": -53, "symmetry": "Eg", "relative_intensity": null, "raman_active": true, "kinetic_energy": "O 91%", "motion": "turns ReO₆ groups"}, {"frequency_cm-1": 86, "symmetry": "Eu (⊥ c)", "relative_intensity": 8, "raman_active": false, "kinetic_energy": "O 59%, Sr 37%"}, {"frequency_cm-1": 95, "symmetry": "Eg", "relative_intensity": null, "raman_active": true, "kinetic_energy": "Sr 55%, Re 30%, O 16%"}, {"frequency_cm-1": 96, "symmetry": "A1g", "relative_intensity": null, "raman_active": true, "kinetic_energy": "Sr 81%, Re 17%"}, {"frequency_cm-1": 106, "symmetry": "A1u", "relative_intensity": null, "raman_active": false, "kinetic_energy": "O 100%", "motion": "turns ReO₆ groups"}, {"frequency_cm-1": 106, "symmetry": "A2u (∥ c)", "relative_intensity": 16, "raman_active": false, "kinetic_energy": "Sr 66%, Re 19%"}, {"frequency_cm-1": 111, "symmetry": "Eu (⊥ c)", "relative_intensity": 3, "raman_active": false, "kinetic_energy": "Sr 57%, O 42%"}, {"frequency_cm-1": 119, "symmetry": "A1g", "relative_intensity": null, "raman_active": true, "kinetic_energy": "Sr 99%"}, {"frequency_cm-1": 119, "symmetry": "Eu (⊥ c)", "relative_intensity": 37, "raman_active": false, "kinetic_energy": "Sr 67%, Re 16%, O 16%"}, {"frequency_cm-1": 129, "symmetry": "Eg", "relative_intensity": null, "raman_active": true, "kinetic_energy": "Sr 99%"}, {"frequency_cm-1": 132, "symmetry": "Eg", "relative_intensity": null, "raman_active": true, "kinetic_energy": "Sr 44%, O 31%, Re 25%"}, {"frequency_cm-1": 140, "symmetry": "A2u (∥ c)", "relative_intensity": 0, "raman_active": false, "kinetic_energy": "Sr 89%"}, {"frequency_cm-1": 158, "symmetry": "A1g", "relative_intensity": null, "raman_active": true, "kinetic_energy": "Re 64%, Sr 18%, O 18%", "motion": "shifts ReO₆ groups"}, {"frequency_cm-1": 182, "symmetry": "A2g", "relative_intensity": null, "raman_active": false, "kinetic_energy": "O 100%", "motion": "bends ReO₆ groups"}, {"frequency_cm-1": 236, "symmetry": "A2u (∥ c)", "relative_intensity": 4, "raman_active": false, "kinetic_energy": "Co 82%"}, {"frequency_cm-1": 238, "symmetry": "A1u", "relative_intensity": null, "raman_active": false, "kinetic_energy": "O 100%", "motion": "bends ReO₆ groups"}, {"frequency_cm-1": 241, "symmetry": "Eu (⊥ c)", "relative_intensity": 27, "raman_active": false, "kinetic_energy": "Co 64%, O 35%"}, {"frequency_cm-1": 242, "symmetry": "Eg", "relative_intensity": null, "raman_active": true, "kinetic_energy": "O 97%", "motion": "bends ReO₆ groups"}, {"frequency_cm-1": 261, "symmetry": "Eu (⊥ c)", "relative_intensity": 2, "raman_active": false, "kinetic_energy": "O 70%, Co 24%", "motion": "bends ReO₆ groups"}, {"frequency_cm-1": 308, "symmetry": "Eu (⊥ c)", "relative_intensity": 100, "raman_active": false, "kinetic_energy": "O 66%, Re 33%", "motion": "bends ReO₆ groups"}, {"frequency_cm-1": 318, "symmetry": "Eg", "relative_intensity": null, "raman_active": true, "kinetic_energy": "O 71%, Re 27%", "motion": "bends ReO₆ groups"}, {"frequency_cm-1": 318, "symmetry": "A2u (∥ c)", "relative_intensity": 48, "raman_active": false, "kinetic_energy": "O 67%, Re 33%", "motion": "bends ReO₆ groups"}, {"frequency_cm-1": 429, "symmetry": "A1g", "relative_intensity": null, "raman_active": true, "kinetic_energy": "O 88%", "motion": "bends ReO₆ groups"}, {"frequency_cm-1": 445, "symmetry": "Eu (⊥ c)", "relative_intensity": 0, "raman_active": false, "kinetic_energy": "O 100%", "motion": "bends ReO₆ groups"}, {"frequency_cm-1": 450, "symmetry": "Eg", "relative_intensity": null, "raman_active": true, "kinetic_energy": "O 100%", "motion": "bends ReO₆ groups"}, {"frequency_cm-1": 459, "symmetry": "A2u (∥ c)", "relative_intensity": 0, "raman_active": false, "kinetic_energy": "O 98%", "motion": "bends ReO₆ groups"}, {"frequency_cm-1": 461, "symmetry": "A1g", "relative_intensity": null, "raman_active": true, "kinetic_energy": "O 100%", "motion": "bends ReO₆ groups"}, {"frequency_cm-1": 565, "symmetry": "Eg", "relative_intensity": null, "raman_active": true, "kinetic_energy": "O 100%", "motion": "stretches Re–O antisymmetrically"}, {"frequency_cm-1": 638, "symmetry": "Eu (⊥ c)", "relative_intensity": 63, "raman_active": false, "kinetic_energy": "O 99%", "motion": "stretches Re–O antisymmetrically"}, {"frequency_cm-1": 665, "symmetry": "A2u (∥ c)", "relative_intensity": 73, "raman_active": false, "kinetic_energy": "O 96%", "motion": "stretches Re–O antisymmetrically"}, {"frequency_cm-1": 680, "symmetry": "Eg", "relative_intensity": null, "raman_active": true, "kinetic_energy": "O 95%", "motion": "stretches Re–O antisymmetrically"}, {"frequency_cm-1": 695, "symmetry": "Eu (⊥ c)", "relative_intensity": 80, "raman_active": false, "kinetic_energy": "O 94%", "motion": "stretches Re–O antisymmetrically"}, {"frequency_cm-1": 784, "symmetry": "A1g", "relative_intensity": null, "raman_active": true, "kinetic_energy": "O 93%", "motion": "stretches Re–O antisymmetrically"}, {"frequency_cm-1": 851, "symmetry": "A2u (∥ c)", "relative_intensity": 4, "raman_active": false, "kinetic_energy": "O 99%", "motion": "stretches Re–O symmetrically"}, {"frequency_cm-1": 861, "symmetry": "A1g", "relative_intensity": null, "raman_active": true, "kinetic_energy": "O 99%", "motion": "stretches Re–O symmetrically"}]}}, "structure": {"cell": {"a": 5.54, "c": 26.85}, "sites": [["Sr", "6c", 0, 0, 0.1326], ["Sr", "6c", 0, 0, 0.2918], ["Co", "3a", 0, 0, 0], ["Re", "6c", 0, 0, 0.4209], ["O", "18h", 0.1584, 0.8416, 0.623], ["O", "18h", 0.1623, 0.8377, 0.4564]], "relaxed_in": "r²SCAN+U (U = 2.3 eV on Co)", "starting_structure": "a calculated one from the Open Quantum Materials Database"}, "ground_state": {"method": "r²SCAN+U", "program": "dft", "energy_above_hull_meV_per_atom": 0, "magnetic_order": "antiferromagnetic"}, "notes_on_the_results": {"notes": ["The second strongest line, at 695 cm⁻¹, is 80% as strong as the strongest, so a small error could make them change places. No line or strength counts as a value, since the structure is unstable.", "The Born charges, as means over directions and each element's atoms, are 2.74 for Sr, 2.48 for Co, 7.64 for Re and −2.40 for O. A line's dipole needn't follow from the mean Born charges, since their principal values run from −4.14 to −1.53 for O.", "An imaginary frequency means that in r²SCAN+U the crystal would distort along that vibration. Moving the atoms along the vibration at 106i cm⁻¹ would lower the space group to R-3."]}, "run_times": {"this_property": ["r²SCAN+U finite-difference Γ-point phonons with their ground state (38 atoms, 36 k-points, spin-polarised): 30 min on 16 vCPUs (Intel Xeon).", "r²SCAN+U single point with Berry-phase polarisation, 35 runs (38 atoms, 108 k-points, spin-polarised): 29 s to 5.1 min each on 16 vCPUs (Intel Xeon), summing to 1.7 h.", "HSE06 single point (38 atoms, 12 k-points, spin-polarised): 6.8 min on 16 vCPUs (Intel Xeon).", "HSE06 DFPT permittivity and Born charges with their ground state (38 atoms, 12 k-points, further k-points of its own for the field's response, spin-polarised): 12 min on 32 vCPUs (Intel Xeon).", "Together these used 44 vCPU-hours."]}}